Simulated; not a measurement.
{"formula": "Mg2Pb", "space_group": "Fm-3m", "property": "relaxed structure and ground state", "method": {"name": "vdW-DF2", "program": "VASP 6.6.1", "in_general": "The crystal is relaxed with density functional theory in VASP, a plane-wave PAW code, using vdW-DF2, a nonlocal van der Waals functional, with spin. DFT starts from a learned potential's guess (PET-MAD or PET-OMat) where that lies near the starting structure, and from the starting structure too where the guess goes far. A few collinear magnetic orders are tried wherever a moment survives, and the relaxation keeps the starting symmetry unless such an order lowers it. All this is at 0 K, for perfectly ordered crystals, without zero-point energy, spin–orbit coupling or a Hubbard U. VASP gives the energies, forces and stresses, and our own optimiser moves the atoms and the cell, with the stress corrected for the finite cutoff."}, "values": {"volume_Å3_per_atom": 29.64, "density_g_per_cm3": 4.78, "formation_energy_eV_per_atom": -0.098, "band_gap_eV": 0.0, "magnetic_order": "none"}, "structure": {"cell": {"a": 7.085}, "sites": [["Mg", "8c", 0.25, 0.25, 0.25], ["Pb", "4a", 0, 0, 0]], "relaxed_in": "vdW-DF2", "starting_structure": "a measured one from the Crystallography Open Database", "before_relaxation": {"space_group": "Fm-3m", "cell": {"a": 6.815}, "sites": [["Mg", "8c", 0.25, 0.25, 0.25], ["Pb", "4a", 0, 0, 0]]}}, "measured": ["Measured at an unlisted temperature: a = 6.815 Å (Fässler and Kronseder, Zeitschrift für Kristallographie - New Crystal Structures 214, 438, 1999; COD 8101623). The relaxed volume is 12.4% larger."], "notes_on_the_results": {"notes": ["Relaxed Mg₂Pb: space group Fm-3m, 3 atoms in the primitive cell, 29.64 Å³ per atom, 4.78 g/cm³", "Neighbours: Mg has 4 Pb at 3.07 Å and 6 Mg at 3.54 Å. Pb has 8 Mg at 3.07 Å [cube].", "Formation energy: −0.098 eV per atom, from hcp Mg (space group P6_3/mmc) and fcc Pb (space group Fm-3m).", "Magnetism: no moments survive from a start with parallel spins.", "Band gap (vdW-DF2): none, as the valence and conduction bands overlap, by at least 0.48 eV. The density of states at the Fermi level, averaged over about 0.1 eV, is 0.17 per eV per atom."]}, "run_times": {"this_calculation": ["VASP, vdW-DF2 single point (3 atoms, 4×4×4 k-mesh, spin-polarised, light settings): 14 s on 16 vCPUs (Intel Xeon).", "The learned potential PET-OMat, finite-difference Hessian to precondition DFT's relaxation, 2 runs (3 atoms): 7 to 8 s each on 4 vCPUs (AMD EPYC).", "VASP, vdW-DF2 relaxation, 2 runs (3 atoms): 22 s (6×6×6 k-mesh, 2 steps) and 86 s (11×11×11 k-mesh, 3 steps) on 16 vCPUs.", "VASP, vdW-DF2 single point with band energies (3 atoms, 8×8×8 k-mesh, bands at 230 k-points): 57 s on 16 vCPUs (AMD EPYC).", "Together these used 49 vCPU-minutes."]}}